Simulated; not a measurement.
{"formula": "Ba2CoGe2O7", "space_group": "P-42_1m", "property": "barrier to an ion's migration", "of": {"ion": "Ba", "charge": 2, "mechanism": "vacancy", "path": "the easiest"}, "method": {"name": "r²SCAN+U (U = 2.3 eV on Co) in a supercell, on paths from nudged elastic bands in the learned potential PET-OMat", "program": "The DFT code, with UPET 0.3.1 and ASE 3.30 for the paths", "known_error": "For doubly charged ions in magnets we have compared only two barriers with measurements, and r²SCAN+U was within the measured range for Co in CoO, and 0.4 eV above it for Ni in NiO, where half of that came from a saddle that ended in a higher electronic state."}, "notes": ["The barrier is the least energy, above the lowest form of one isolated vacancy, at which the hops that were found join into an endless path. The energy to make the vacancy, its binding to other defects, and zero-point motion are left out.", "The supercell has 48 atoms and repeats every 10.1 Å, with the crystal's lattice held. The vacancy is made by removing Ba²⁺, against a uniform background charge, so no polaron goes with it.", "The potential's own figures and the size corrections come from structures that the learned potential PET-OMat relaxed and DFT didn't. The potential was trained on PBE, and has no notion of charge.", "Each energy has its own size correction, for the strain between the defect and its periodic copies, which the potential finds in a cell of 288 atoms. By a sum over point charges, the charge's interaction with its copies makes the barrier too high by about 1.1 eV divided by the static permittivity, which wasn't calculated.", "The search follows a limited number of forms and hops, and can miss a lower path.", "Fixed settings of the search for hops, unless a run says otherwise: BFGS relaxes the defect's forms to 0.015 eV/Å or for 150 steps, whichever comes first. Each hop is first relaxed halfway along, in up to 5 of the roomiest ways past the atoms in between. Only hops that may bear on a barrier, and a few more, get a band, by one of those ways. Another way gets one only if its middle lies below that band's top, so a lower way can be missed. A band starts with 5 to 9 images between its ends, and has springs of 1 eV/Å² and the improved tangent. FIRE moves it to 0.3 eV/Å or for 25 steps, and then, with its top image climbing and looser limits for the others, to 0.04 eV/Å or for 80 steps. A band that passes a resting place is split there. A top image that hasn't settled is then moved on its own, by BFGS. A hop is given up if its ends relax to other places, if over 0.12 eV/Å is left on its top image, or if an atom jumps over 2.2 Å between images. In a larger cell BFGS relaxes each form and saddle to 0.01 eV/Å or for 110 steps, with a saddle kept from moving along its unstable mode, or along its band if none is found. It counts as lost there if its fastest atom's distance to one of its 4 nearest neighbours changes by over 0.3 Å. Any band still running 120 minutes into the search is stopped, and so is any relaxation at 180 minutes.", "Fixed settings of the denser bands in PET-OMat: up to 12 hops that still have no saddle, and may decide the easiest path or the barrier that was asked for, get such bands from two starts, and keep the lower. Those have 7 to 35 images between their ends, whatever number the run has set, and springs of 5 eV/Å². FIRE moves them whole for up to 250 steps, and only then do their top images climb, by BFGS. They are given up 220 minutes into the search, and in this potential the search's other two limits on time are 180 minutes longer than usual.", "Fixed settings of DFT's correction of a hop: it takes up to 10 quasi-Newton steps, which start from the potential's force constants and move no atom over 0.2 Å. They end once the next is predicted to change the energy by under 0.02 eV, or 0.06 after the last that is allowed, and that change is added. A saddle whose first forces reach 0.15 eV/Å (rms) is also tested by a step off it, if any step is left.", "The remaining notes are on the crystal's structure and ground state.", "In our tests on oxides, the gap in r²SCAN with a U missed measured ones by 0.5 eV on average, and was about as often too wide as too narrow.", "r²SCAN+U can choose the wrong magnetic order, or give one to a crystal that really has none."], "caution": "Some of these results are doubtful; see the notes after them.", "values": {"barrier_eV": 0.95, "path_crosses_the_crystal": "in the ab plane", "hops_calculated_in_DFT": [{"between": "two Ba sites", "length_Å": 4.43, "saddle_above_the_lowest_form_eV": 0.95}], "neighbours_of_the_moving_ion": {"at_the_limiting_saddle": "4 O at 2.46 to 2.68 Å, 1 more O at 3.14 Å and 2 Co at 3.21 to 3.40 Å", "nearest_other_atom_there": "Ge at 3.57 Å", "nearest_O_there_had_they_not_moved": "1.92 to 2.62 Å", "nearest_O_when_it_is_on_its_lattice_site": "8 at 2.68 to 3.00 Å"}, "size_correction_in_the_barrier_eV": 0.05, "by_the_learned_potential_alone": {"barrier_eV": 0.89, "energies_along_the_limiting_hop_without_size_correction_eV": [0.0, 0.29, 0.58, 0.78, 0.84, 0.85, 0.81, 0.66, 0.5, 0.19, 0.04], "limiting_hop_bows_by_Å": 1.1}}, "structure": {"cell": {"a": 8.398, "c": 5.564}, "sites": [["Ba", "4e", 0.1653, 0.6653, 0.4923], ["Co", "2a", 0, 0, 0], ["Ge", "4e", 0.3592, 0.8592, 0.0397], ["O", "2c", 0, 0.5, 0.8411], ["O", "4e", 0.3616, 0.8616, 0.7297], ["O", "8f", 0.0795, 0.1843, 0.8123]], "relaxed_in": "r²SCAN+U (U = 2.3 eV on Co)", "starting_structure": "a measured one from the Crystallography Open Database"}, "ground_state": {"method": "r²SCAN+U", "program": "dft", "energy_above_hull_meV_per_atom": 0, "magnetic_order": "antiferromagnetic"}, "notes_on_the_results": {"notes": ["The supercell's net moment is 0.0 μB with the vacancy at rest, and 0.0 at the saddle. Each was started from one pattern of spins, and other states of the spins or orbitals, which weren't searched, could shift the barrier.", "On the potential's vacancy and saddle, r²SCAN+U found forces of 1.03 eV/Å (rms). Relaxing them in r²SCAN+U moved atoms by up to 0.16 Å. That took 2 steps for the vacancy and 3 steps for the saddle.", "Of 7 candidate hops, the potential has a finished band for 5. The search dropped 2 of the 7 beforehand, for lying over about 5 eV halfway or for sliding to another resting place. With no correction for the cell's size, it has the limiting hop's top at 0.85 eV. The lowest hops that this calculation left to the potential are one of 6.27 Å along ⟨210⟩, with its top at 1.97 eV; one of 3.93 Å along ⟨110⟩, at 2.03 eV; one of 5.56 Å along c, at 4.06 eV.", "Joining hops into one network in all three directions takes 4.21 eV, by a calculation that rests partly on structures which only the potential relaxed.", "To the potential this lattice is squeezed, with a mean pressure of 2.6 GPa, which can shift its own values. PET-OMat learned the oxides and fluorides of Co with a Hubbard U. PET-OMat takes no spins as input, and learned mostly from parallel ones.", "In the supercell the potential has 0.85 eV for the saddle that limits its own easiest path, and on the same structures, with no atom moved, a second potential, MACE-MPA-0, has 0.94 eV."]}, "run_times": {"this_property": ["The learned potential PET-OMat, relaxations and nudged elastic bands for a vacancy's hops, then single points of the smaller cell in MACE-MPA-0 (47 atoms, at least 5 paths, minima and saddles relaxed again with 287 atoms): 59 min on 16 vCPUs (AMD EPYC).", "The learned potential PET-OMat, finite-difference Hessian to precondition DFT's steps, 2 runs (47 atoms): 31 to 33 s each on 4 vCPUs (AMD EPYC).", "r²SCAN+U single point, 8 runs (47 atoms, 1 k-point, spin-polarised, charged cell): 34 to 42 s each on 4 vCPUs (AMD EPYC), summing to 4.9 min.", "Together these used 16 vCPU-hours."]}}